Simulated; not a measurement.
{"film": "ScSi", "face": "ScSi(010)", "precursor": "Sc(Me-amd)3", "co_reactants": ["Si3H8"], "abbreviations": {"HMe-amd": "N,N'-dimethylacetamidine, C4H10N2", "Me-amd": "N,N'-dimethylacetamidinate, C4H9N2"}, "about": "A calculated cycle of thermal atomic layer deposition (ALD), in growth on one face of the film itself, so it says nothing of nucleation on another material. Its values are calculated, and use a measurement only where they say so. The precursor and the process may never have been tried, and volatility wasn't calculated. * marks an adsorbed species, (g) a gas and (s) a solid. Formulas show which atoms are joined, and no multiple bonds.", "caveat": "In rev-vdW-DF2's tests of this slab with Cl, CO and an adatom, a finer k-mesh than the energies' moved an energy of adsorption by up to 0.01 eV (0.6%), a wider cell (where the site was the same) by 0.007 eV (0.3%), and more held layers by 0.02 eV (1.1%), where the percentages are of those energies' mean size. Its low work function can bring the program's warning of density in the vacuum, but 7.5 Å more vacuum moved the energies of HN(CH₃)₂, CH₃ and Br by at most 0.001 eV (0.1% of their binding).", "series": ["Thermal ALD on ScSi(010) with Si3H8, in which the metal's precursor changes", "Thermal ALD on ScSi(010) from Sc(Me-amd)3, in which the co-reactant changes", "Thermal ALD from Sc(Me-amd)3 and Si3H8, in which the film or its face changes"], "conditions": "Sc(Me-amd)3 at 10 Pa for 2 s, then Si3H8 at 100 Pa for 10 s, each followed by 5 s in vacuum.", "method": {"slab": "The slab was cut from the crystal at rev-vdW-DF2's lattice (a = 3.975, b = 9.870, c = 3.658 Å), and is 7.6 Å thick, with its lowest 50% of atoms held and Sc and Si outermost. In rev-vdW-DF2 it had the lowest surface energy of 26 endings of 9 low-index faces that aren't polar, each in its smallest cell, at chemical potentials midway between those of the film's equilibria with its two neighbouring solids.", "dft": "Plane-wave PAW DFT in our DFT code. Each adsorbed fragment and each step was calculated alone on a slab about 11 to 14 Å wide. Learned potentials proposed poses and paths, and rev-vdW-DF2 gave the structures and the adsorbates' harmonic vibrations. r²SCAN+rVV10, optB88-vdW and RPBE are single points on those. optB88-vdW is close kin to rev-vdW-DF2, so their agreement shows little. RPBE has no dispersion, and can leave a molecule unbound on those structures, which acts as a false barrier to its landing, so its kinetics means little for bulky precursors.", "network": "The steps were listed by rule: the loss of each ligand, the scissions of small fragments, chosen transfers of H and of ligands, and the ways to volatile products. A step outside that list may be faster. A metal complex or silane that any of our cycles doses is taken only in the pose in which it lands, even where a step makes it on the face. Some have a form that is lower by 0.2 to about 2 eV, so such a step can be far too slow. A larger ligand breaks down only by the one or two routes that a rough search with the learned potential PET-MAD found easiest, and takes H in one order. That choice matters: for one Ru precursor, adding other cycles' carbon fragments cut the growth 7 to 600 times, and the precursor's own deposition thousands of times.", "rates": "Harmonic transition-state theory, on the adsorbates' own modes less a saddle's lowest, with those under 50 cm⁻¹ raised to that, and ideal gases with their full entropy. There's no tunnelling, and equivalent paths count once. Diffusion and a molecule's landing in its adsorbed state are assumed to have no barrier. An atom joins or leaves a solid, with no barrier, as a bare adatom. On a flat face a lone one usually lies well above the solid, so the last ligand may leave more easily at a real step or island. A metal atom can also do so with one of the face's O, as at a kink, and in a further run with one halogen. Either can give etching, which may or may not be real. Where DFT's layers of a compound film's own elements, or of Al or Zn, gather into islands, atoms also pass straight between those and the solids, which can speed etching as well as growth, though a step's values are a lone adatom's. Other atoms first have to leave theirs.", "simulation": "Our own mean-field rate equations, with 15 sites a nm² and nothing fitted to measurements, ran from the clean face for up to 100 cycles. Residues can go on building up for thousands, so even a growth that isn't marked as still changing may later fall, or stop. By-products never return, one with a metal, Si or B but no C or H leaves no faster than its vapour pressure in that functional allows (where it isn't also a reactant, and the calculated solids and 100 Pa of O2 can make it up; RPBE's is often many powers of ten above the others', and can give false etching), and the face keeps its structure. In a cycle, residues stay on top and block the face, and a solid that their chemical potentials favour is only noted. The precursor was also run by itself, on the steps that all its cycles on this face share, and once more with its metal's carbides, nitrides, oxides and phosphides free to grow and one atomic layer of the film within reach. Any carbon of its own can also become graphite, with no barrier, in a third such run, and in no other. In those three its own O, and its N except on a nitride, are crowded as its other fragments are. No other solid has a surface of its own, so the model can miss the growth of an oxide that ends a real window. The cycles ended sooner only where they repeated exactly, or were very slow to integrate. Any others are marked as still changing if their deposit varied by over 5% plus 0.005 atoms a nm² in the last 30, unless they swing. A swing's mean can depend on the time steps. The metal and each calculated compound of the film's two elements can grow, with no barrier to nucleation or to mixing, though a bare metal atom reaches a compound only through its pure solid, and one atomic layer of the earlier film can react in each cycle, or in the whole of a reactant's run by itself. Many windows rest on that depth. Si or B that nothing takes up stays adsorbed, so its dose limits itself by assumption. Bare foreign adatoms that are under 1e-20 a site name no solid, unless the face also holds islands of them, or bare carbon chains.", "crowding": "A fragment's binding weakens as in DFT's layers of it, or of one with the same two or more atoms other than H, and steeply beyond the densest, which a small cell can make too sharp for a large ligand. Any other, and NH3, is raised by the layer's spreading pressure times its van der Waals footprint, and if it's volatile by at most its binding. Any attraction in DFT's layers is left out, unless single atoms gather into islands. A gas with a calculated vapour pressure counts as volatile above 1e-4 Pa, a sharp switch that can itself start or stop the growth. Only this cycle's own layers lend their curves, so another cycle on this face may crowd the same fragment differently. A molecule that may lie on top of the layer takes almost no room, so one that evaporates slowly can pile up past a layer. A metal complex's saddle is raised as its reactants are, and any other by the mean of its two sides. There are no hydrogen bonds between unlike species, so NH3 and H2O are hindered too much. In 5678 of our rev-vdW-DF2 calculations of a fragment or a saddle in a layer of another, made after this rule was chosen, the mean rise was 0.52 eV, and 0.80 eV by this rule, whose mean error was 0.50 eV (77% of the rises' mean size). 40% of those layers were of O, CO, Cl or F, and 75% on pure metals. A full layer can jam, since a step's products need their whole size in it, which can give a false lack of growth. Growth can be very sensitive to those sizes: making one residue 7% smaller cut one cycle's a hundredfold, and giving fragments that differ only in H their own sizes, in place of one, moved some onsets by over 200 K, in several functionals alike. The model also assumes that H crowds only H, that bare metal atoms crowd only each other, that a co-reactant's own O, N, halogen, Si, B, Al or Zn species crowd only each other (but for O beside a halide or oxide precursor), and that all the rest crowd each other. In DFT's layers those groups do crowd each other. The assumption stands in for a real layer's defects and for reactions on top of it, so the groups' amounts can add up to more than a real face holds. One further run has a single group. Where a layer was calculated in two cells, and its lone fragment binds more strongly in the wider one than in the narrower, that gain is left out, as is any smaller repulsion."}, "checks_against_measurements": ["This model missed our pass mark against published processes (70% of each outcome right, and temperatures within 50 K, better than guessing their median and 75% in order). So did an earlier version, whose cases guided its changes. It ran at its own doses, on flat faces, and is fitted to no case, but wasn't built blind to any. Growth counted, self-limited or not, at any temperature that the paper tried, unless one foreign solid stayed favoured. The figures are rev-vdW-DF2's. Its new cases are too few for a pass. Of 6 processes that grew the metal, it grew it in 3, but all of those are just old cases with one more dose. In 6 that grew an oxide or a nitride, it grew no metal, but nothing else either. For 7 precursors, its temperatures of decomposition were a mean 219 K from the published ones (42% of the absolute temperature; +162 K with its sign), or 120 K (23%; +40 K) if their carbon can become graphite, against 85 K for guessing their median. Many of the published ones are only upper bounds, and one is disputed. On the old cases, which are no test of the changes, it grew the metal in 19 of the 24 that did (RPBE in 4, and rev-vdW-DF2 in 2 if every adsorbate crowds every other), and wrongly in 3 of the 11 that didn't. It was off by 78 K (16%; +58 K) in 18 lowest reported temperatures of growth, against 47 K for guessing, and by 267 K (50%; +255 K) in 8 of decomposition, or 126 K (24%; +37 K) with graphite, against 86 K. Temperatures outside 50 to 650 °C count as those ends, and without graphite 9 of the 15 precursors didn't decompose below 650 °C. Most of the processes that grew the metal burn the ligands of Ru, Rh or Ir, and none confirms the model's growth from a chloride, or of a silicide or an aluminide.", "The model also missed our pass mark on published processes for Co, Cu, Ni, Pt, W and four nitrides, with no silicide or aluminide among them. They were listed beforehand, but the model was then changed after runs on closely related cycles, and a few weren't calculated. In rev-vdW-DF2 it grew the metal in 13 of 15 that did (7 if every adsorbate crowds every other, and 4 in RPBE), though two of those were only a Cu precursor's own decomposition. The count stayed at 13 until more of nitrogen's steps were added, which made it 14, but that came after these results had been seen, so the gain is no test. It grew the metal in just 2 of 12 more that had been set aside as poorer tests. It grew a conducting nitride in 2 of 10 that did, and only from 450 °C. Of 28 that gave an oxide, another nitride or nothing, it wrongly grew the conductor in 11 (4 with that crowding), and nothing in 14. With O₂ or O₃ as the only co-reactant, all 12 processes of Co, Cu, Ni and W really gave oxides, but it gave the metal in 7. It was off by a mean 122 K (23% of the absolute temperature; +89 K with its sign) in 11 lowest reported temperatures of growth, most of all on the nitrides, against 79 K for guessing their median. In 11 temperatures of decomposition, many only bounds and none on Cu or Ni, it was off by 264 K (51%; +264 K), or 135 K (26%; +84 K) with graphite, against 66 K. Those figures count as 650 °C the 2 that didn't grow below that, and the 7 that didn't decompose (1 with graphite).", "Against the tabulated enthalpies of 26 whole reactions of 12 precursors (halides, carbonyls and RuO₄), for each molecule of precursor, the mean absolute error was 1.57 eV (47% of the mean size) in rev-vdW-DF2, 1.59 (47%) in r²SCAN+rVV10, 1.94 (57%) in optB88-vdW and 1.76 (52%) in RPBE. Every one was too far uphill in every method, so the methods' spread doesn't show this error. VASP repeated three of them in all but RPBE, and was a further 0.05 to 0.36 eV uphill (2% to 13% of the error). In rev-vdW-DF2, 93 differences between them of over 0.3 eV (5.1 on average) were 15% off, and 95% had the right sign. So rev-vdW-DF2 missed our pass mark (0.5 eV and 15%). For 3 that burn two precursors' ligands, the mean absolute error was 5.53 eV (8.9% of the mean size) in rev-vdW-DF2, 4.46 (7.1%) in r²SCAN+rVV10, 5.67 (9.1%) in optB88-vdW and 4.88 (7.8%) in RPBE. So rev-vdW-DF2 missed our pass mark (the same).", "Against 15 barriers of small molecules on Ru, Rh, Ir and NiAl, derived from measurements (three are those of functionals that match molecular beams, one of them RPBE), the mean absolute error was 0.41 eV (46% of the mean size) in rev-vdW-DF2, 0.50 (55%) in r²SCAN+rVV10, 0.35 (39%) in optB88-vdW and 0.16 (18%) in RPBE. On average rev-vdW-DF2 put the 7 from the gas 0.56 eV (77%) too low, the 5 splittings on the surface 0.29 eV (31%) too low and the 3 recombinations 0.28 eV (22%) too high. In rev-vdW-DF2, 29 differences between them of over 0.2 eV (0.87 on average) were 58% off, and 86% had the right sign. So rev-vdW-DF2 missed our pass mark (0.2 eV and 25%, with differences under 50% off and 85% right in sign). RPBE met it. Trends between faces are barely tested. No measured case had a halogen, a precursor or a large ligand, or was on Mo or a silicide.", "Against 9 binding energies of H, O and small molecules on Ru, Rh and Ir, derived from measurements, the mean absolute error was 0.33 eV (29% of the mean size) in rev-vdW-DF2, 0.49 (43%) in r²SCAN+rVV10, 0.33 (29%) in optB88-vdW and 0.29 (25%) in RPBE. In rev-vdW-DF2, all of them were too strong. RPBE's error is mostly that of NH₃ and two alkanes, which it binds too weakly or not at all. In rev-vdW-DF2, 7 differences between them of over 0.2 eV (0.61 on average) were 25% off, and 100% had the right sign. So rev-vdW-DF2 missed our pass mark (0.2 eV and 25%, with differences under 50% off and 85% right in sign). Trends between faces are barely tested. No measured case had a halogen, a precursor or a large ligand, or was on Mo or a compound."], "this_network": {"fragments": 64, "steps": {"with a saddle": 99, "with no saddle on their lowest proposed path": 2}, "layers": 16}, "how_steps_are_given": "Each functional's list is the reaction energy and the barrier (electronic, in eV), and log10 of the rate constant per second at 200, 300 and 400 °C. All are for the bare face, and count from reactants that lie apart, so crowding changes them. A rate is the constant times each reactant's coverage, and a landing's is for one site at its dose's pressure. The bonds and the prefactor are rev-vdW-DF2's, and the prefactor goes with the electronic barrier at 300 °C. The lists of fastest steps rank only scissions, chosen transfers and desorption, and not additions or most other reverse steps, which may be faster.", "cycle": {"simulation": "rev-vdW-DF2's at 400 °C", "outcome": "no growth of ScSi, with solid SiC favoured", "route": "A closed route for one unit of film, which doesn't run at any useful rate. It's pieced together from the commonest steps in any of that simulation's cycles, with a preference for taking up a co-reactant and for ordinary by-products.", "net": {"reaction": "Sc(Me-amd)3(g) + 1/3 Si3H8(g) → ScSi(s) + 3 C2H4(g) + 6 HCN(g) + 35/6 H2(g)", "electronic energy, and free energy at 200, 300 and 400 °C with each gas at 1 bar, in eV": {"rev-vdW-DF2": [14.39, 3.63, 1.74, -0.14], "r²SCAN+rVV10": [15.76, 5.0, 3.11, 1.22], "optB88-vdW": [14.16, 3.4, 1.52, -0.37], "RPBE": [11.87, 1.11, -0.78, -2.67]}, "agreement": "The functionals disagree on the sign at 300 °C, where they differ by up to 3.89 eV, or 218% of its mean size.", "by_other_methods": {"about": "Enthalpy at 298 K, partly from measurement. The gases and the solid's free atoms are in each method, in Gaussians, with rev-vdW-DF2's vibrations. The atoms condense by their elements' measured enthalpies of sublimation (CRC Handbook, 2000), and a compound forms from its elements in rev-vdW-DF2. It has no spin–orbit coupling, whose lowering of a heavy atom would put deposition further downhill. No rate or simulation uses it. Against the tabulated enthalpies of 12 reductions of gaseous halides and oxides by H₂, the mean absolute error was 0.46 eV (20% of the mean size) in ωB97M-V, 0.55 (23%) in ωB97M(2) and 0.35 (15%) in CCSD(T). So ωB97M-V missed our pass mark (0.5 eV and 15%). On the 26 reactions by which the slabs' methods were checked, the mean absolute error was 0.72 eV (21% of the mean size) in ωB97M-V, 0.85 (25%) in ωB97M(2) and 0.32 (9.4%) in CCSD(T). On the 3 that burn ligands, the mean absolute error was 1.68 eV (2.7% of the mean size) in ωB97M-V, 1.68 (2.7%) in ωB97M(2) and 0.32 (2.1%) in CCSD(T) (on the 1 that gave a value). No scored case had Rh or Ir.", "enthalpy_at_25_°C_eV": {"ωB97M-V": 12.14, "ωB97M(2)": 11.77}}}, "doses": [{"dose": "Sc(Me-amd)3", "sum": "Sc(Me-amd)3(g) → Sc(CH3NC(CH3)NCH2)(Me-amd)* + 2 HCN(g) + 4 H2(g) + C2*", "steps": [{"step": "Sc(Me-amd)3(g) → Sc(Me-amd)3*", "rev-vdW-DF2": [-4.05, 0.0, 3.7, 3.6, 3.6], "r²SCAN+rVV10": [-4.23, 0.0, 3.7, 3.6, 3.6], "optB88-vdW": [-4.31, 0.0, 3.7, 3.6, 3.6], "RPBE": [-0.87, 0.0, 2.0, 0.5, -0.4]}, {"step": "Sc(Me-amd)3* → Sc(CH3NC(CH3)NCH2)(Me-amd)2* + H*", "rev-vdW-DF2": [0.03, 1.11, 3.8, 5.6, 6.8], "r²SCAN+rVV10": [0.01, 1.21, 2.7, 4.6, 6.0], "optB88-vdW": [-0.02, 1.13, 3.6, 5.4, 6.6], "RPBE": [0.03, 1.17, 3.2, 5.0, 6.3], "bonds_at_the_saddle": "C–H 1.72 Å", "log10_prefactor": 15.3}, {"step": "Sc(CH3NC(CH3)NCH2)(Me-amd)2* → Sc(Me-amd)2* + CH3NC(CH3)NCH2*", "rev-vdW-DF2": [-0.38, 0.78, 4.2, 5.5, 6.4], "r²SCAN+rVV10": [-0.25, 0.84, 3.6, 5.0, 6.0], "optB88-vdW": [-0.34, 0.73, 4.8, 6.0, 6.8], "RPBE": [-0.52, 0.88, 3.2, 4.6, 5.7], "bonds_at_the_saddle": "Sc–N 3.22 Å", "log10_prefactor": 12.4}, {"step": "Sc(Me-amd)2* → Sc(CH3NC(CH3)NCH2)(Me-amd)* + H*", "rev-vdW-DF2": [0.05, 0.97, 4.0, 5.5, 6.6], "r²SCAN+rVV10": [0.01, 1.01, 3.6, 5.2, 6.3], "optB88-vdW": [-0.01, 1.0, 3.7, 5.3, 6.4], "RPBE": [0.06, 1.08, 2.9, 4.5, 5.8], "bonds_at_the_saddle": "C–H 1.68 Å", "log10_prefactor": 14.0}, {"step": "CH3NC(CH3)NCH2* → CH3NC(CH3)N* + CH2*", "rev-vdW-DF2": [-0.04, 1.3, 0.6, 2.9, 4.5], "r²SCAN+rVV10": [-0.09, 1.41, -0.6, 1.9, 3.7], "optB88-vdW": [-0.08, 1.22, 1.4, 3.6, 5.1], "RPBE": [-0.13, 1.29, 0.7, 3.0, 4.7], "bonds_at_the_saddle": "C–N 2.28 Å", "log10_prefactor": 14.3}, {"step": "CH3NC(CH3)N* → CH3CNCH3* + N*", "rev-vdW-DF2": [0.52, 1.04, 1.6, 3.4, 4.7], "r²SCAN+rVV10": [0.6, 1.09, 1.1, 3.0, 4.3], "optB88-vdW": [0.5, 1.04, 1.5, 3.3, 4.6], "RPBE": [0.79, 1.46, -2.9, -0.3, 1.5], "bonds_at_the_saddle": "C–N 1.95 Å", "log10_prefactor": 12.5}, {"step": "CH3CNCH3* → CH3NCCH2* + H*", "rev-vdW-DF2": [-0.31, 0.74, 5.6, 6.7, 7.4], "r²SCAN+rVV10": [-0.33, 0.8, 5.0, 6.1, 7.0], "optB88-vdW": [-0.32, 0.76, 5.4, 6.5, 7.3], "RPBE": [0.05, 1.14, 1.3, 3.1, 4.4], "bonds_at_the_saddle": "C–H 1.71 Å", "log10_prefactor": 13.1}, {"step": "CH3NCCH2* → CH3NCCH* + H*", "rev-vdW-DF2": [-0.14, 0.87, 5.5, 6.9, 7.8], "r²SCAN+rVV10": [-0.17, 0.9, 5.1, 6.6, 7.6], "optB88-vdW": [-0.21, 0.82, 6.0, 7.3, 8.2], "RPBE": [-0.19, 0.87, 5.4, 6.8, 7.8], "bonds_at_the_saddle": "C–H 1.86 Å", "log10_prefactor": 14.5}, {"step": "CH3NCCH* → CH3N* + CHC*", "rev-vdW-DF2": [0.88, 1.4, -0.9, 1.6, 3.3], "r²SCAN+rVV10": [0.93, 1.47, -1.7, 0.9, 2.8], "optB88-vdW": [0.81, 1.34, -0.3, 2.1, 3.7], "RPBE": [0.96, 1.49, -1.9, 0.7, 2.6], "bonds_at_the_saddle": "C–N 2.18 Å", "log10_prefactor": 13.8}, {"step": "CH3N* → CH2N* + H*", "rev-vdW-DF2": [-0.01, 0.71, 7.3, 8.3, 9.0], "r²SCAN+rVV10": [-0.01, 0.77, 6.7, 7.8, 8.6], "optB88-vdW": [-0.07, 0.71, 7.2, 8.3, 9.0], "RPBE": [-0.14, 0.65, 7.9, 8.8, 9.5], "bonds_at_the_saddle": "C–H 1.69 Å", "log10_prefactor": 14.5}, {"step": "CH2N* → HCN* + H*", "rev-vdW-DF2": [0.19, 0.78, 5.9, 7.1, 7.9], "r²SCAN+rVV10": [0.18, 0.86, 5.0, 6.4, 7.3], "optB88-vdW": [0.11, 0.78, 5.9, 7.1, 7.9], "RPBE": [0.17, 0.87, 4.9, 6.3, 7.2], "bonds_at_the_saddle": "C–H 1.60 Å", "log10_prefactor": 13.9}, {"step": "CHC* → C2* + H*", "rev-vdW-DF2": [-0.18, 0.83, 5.2, 6.5, 7.5], "r²SCAN+rVV10": [-0.22, 0.86, 4.8, 6.2, 7.2], "optB88-vdW": [-0.19, 0.89, 4.5, 6.0, 7.0], "RPBE": [-0.1, 0.98, 3.6, 5.2, 6.3], "bonds_at_the_saddle": "C–H 1.62 Å", "log10_prefactor": 13.8}, {"step": "CH2* → CH* + H*", "rev-vdW-DF2": [-0.17, 0.93, 4.3, 5.8, 6.9], "r²SCAN+rVV10": [-0.21, 1.01, 3.5, 5.1, 6.3], "optB88-vdW": [-0.22, 0.93, 4.3, 5.8, 6.9], "RPBE": [-0.18, 1.0, 3.5, 5.2, 6.3], "bonds_at_the_saddle": "C–H 1.65 Å", "log10_prefactor": 14.0}, {"step": "CH* → C* + H*", "rev-vdW-DF2": [0.51, 1.23, 0.9, 3.0, 4.5], "r²SCAN+rVV10": [0.59, 1.33, -0.1, 2.2, 3.8], "optB88-vdW": [0.5, 1.21, 1.2, 3.2, 4.7], "RPBE": [0.7, 1.29, 0.3, 2.5, 4.1], "bonds_at_the_saddle": "C–H 1.84 Å", "log10_prefactor": 13.8}, {"step": "C* + N* → CN*", "rev-vdW-DF2": [-0.91, 1.04, 2.2, 4.1, 5.5], "r²SCAN+rVV10": [-1.04, 1.02, 2.4, 4.3, 5.6], "optB88-vdW": [-0.96, 1.01, 2.5, 4.4, 5.7], "RPBE": [-1.39, 0.86, 4.1, 5.7, 6.8], "bonds_at_the_saddle": "C–N 2.06 Å", "log10_prefactor": 13.2}, {"step": "CN* + H* → HCN*", "rev-vdW-DF2": [0.59, 1.15, 0.8, 2.9, 4.3], "r²SCAN+rVV10": [0.69, 1.25, -0.4, 1.9, 3.5], "optB88-vdW": [0.64, 1.23, -0.2, 2.1, 3.7], "RPBE": [0.65, 1.23, -0.1, 2.1, 3.7], "bonds_at_the_saddle": "C–H 1.42 Å", "log10_prefactor": 13.0}, {"step": "HCN* → HCN(g)", "times": "2", "rev-vdW-DF2": [1.78, 1.78, -2.2, 1.1, 3.3], "r²SCAN+rVV10": [1.89, 1.89, -3.3, 0.1, 2.5], "optB88-vdW": [1.86, 1.86, -3.0, 0.3, 2.7], "RPBE": [1.28, 1.28, 3.1, 5.4, 7.0], "log10_prefactor": 16.7}, {"step": "2 H* → H2*", "times": "4", "rev-vdW-DF2": [0.55, 1.13, 2.1, 4.2, 5.7], "r²SCAN+rVV10": [0.62, 1.21, 1.3, 3.5, 5.1], "optB88-vdW": [0.6, 1.19, 1.5, 3.7, 5.2], "RPBE": [0.55, 1.19, 1.5, 3.7, 5.2], "bonds_at_the_saddle": "H–H 1.36 Å", "log10_prefactor": 14.1}, {"step": "H2* → H2(g)", "times": "4", "rev-vdW-DF2": [0.22, 0.22, 11.9, 12.1, 12.3], "r²SCAN+rVV10": [0.24, 0.24, 11.7, 11.9, 12.1], "optB88-vdW": [0.22, 0.22, 11.8, 12.1, 12.2], "RPBE": [0.05, 0.05, 13.0, 13.1, 13.1], "log10_prefactor": 14.0}]}, {"dose": "Si3H8", "sum": "Sc(CH3NC(CH3)NCH2)(Me-amd)* + 1/3 Si3H8(g) + C2* → ScSi(s) + 3 C2H4(g) + 4 HCN(g) + 11/6 H2(g)", "steps": [{"step": "Sc(CH3NC(CH3)NCH2)(Me-amd)* → Sc(Me-amd)* + CH3NC(CH3)NCH2*", "rev-vdW-DF2": [1.68, 2.13, -9.7, -5.8, -3.1], "r²SCAN+rVV10": [1.64, 2.12, -9.6, -5.8, -3.0], "optB88-vdW": [1.69, 2.1, -9.4, -5.6, -2.9], "RPBE": [1.36, 2.08, -9.1, -5.4, -2.7], "bonds_at_the_saddle": "Sc–N 3.59 Å", "log10_prefactor": 12.9}, {"step": "Sc(Me-amd)* → Sc(CH3NC(CH3)NCH2)* + H*", "rev-vdW-DF2": [0.11, 1.01, 3.6, 5.2, 6.3], "r²SCAN+rVV10": [0.11, 1.07, 2.9, 4.6, 5.8], "optB88-vdW": [0.07, 1.01, 3.6, 5.2, 6.3], "RPBE": [0.16, 1.1, 2.6, 4.4, 5.6], "bonds_at_the_saddle": "C–H 1.71 Å", "log10_prefactor": 14.1}, {"step": "Sc(CH3NC(CH3)NCH2)* → Sc* + CH3NC(CH3)NCH2*", "rev-vdW-DF2": [1.33, 1.63, -4.8, -1.7, 0.4], "r²SCAN+rVV10": [1.5, 1.83, -6.8, -3.5, -1.1], "optB88-vdW": [1.31, 1.59, -4.3, -1.4, 0.7], "RPBE": [1.13, 1.56, -4.0, -1.1, 0.9], "bonds_at_the_saddle": "Sc–N 4.23 Å", "log10_prefactor": 12.6}, {"step": "CH3NC(CH3)NCH2* → CH3NC(CH3)N* + CH2*", "times": "2", "values": "as above"}, {"step": "CH3NC(CH3)N* → CH3CNCH3* + N*", "times": "2", "values": "as above"}, {"step": "Si3H8(g) → Si3H8*", "times": "1/3", "rev-vdW-DF2": [-2.28, 0.0, 4.9, 4.9, 4.8], "r²SCAN+rVV10": [-2.36, 0.0, 4.9, 4.9, 4.8], "optB88-vdW": [-2.22, 0.0, 4.9, 4.9, 4.8], "RPBE": [-0.95, 0.0, 4.9, 4.9, 4.8]}, {"step": "Si3H8* → SiH3SiH2* + SiH3*, with no saddle by assumption", "times": "1/3", "note": "Many starts of Si3H8* fell apart as they relaxed on the learned potential PET-MAD, so the simulation lets it split and rejoin with no saddle, beside any path that has one. DFT didn't test that.", "reaction_energy_eV": {"rev-vdW-DF2": -0.55, "r²SCAN+rVV10": -0.57, "optB88-vdW": -0.7, "RPBE": -0.82}}, {"step": "CH3CNCH3* → CH3NCCH2* + H*", "times": "2", "values": "as above"}, {"step": "CH3NCCH2* → CH3NCCH* + H*", "times": "2", "values": "as above"}, {"step": "CH3NCCH* → CH3N* + CHC*", "times": "2", "values": "as above"}, {"step": "SiH3SiH2* → SiH2* + SiH3*", "times": "1/3", "rev-vdW-DF2": [-0.04, 0.67, 6.1, 7.1, 7.9], "r²SCAN+rVV10": [-0.05, 0.7, 5.7, 6.9, 7.7], "optB88-vdW": [0.02, 0.8, 4.6, 6.0, 6.9], "RPBE": [-0.07, 0.84, 4.2, 5.6, 6.6], "bonds_at_the_saddle": "Si–Si 2.65 Å", "log10_prefactor": 13.0}, {"step": "CH3N* → CH2N* + H*", "times": "2", "values": "as above"}, {"step": "CH2N* → HCN* + H*", "times": "2", "values": "as above"}, {"step": "SiH3* → SiH2* + H*", "times": "2/3", "rev-vdW-DF2": [-0.17, 0.23, 10.7, 10.9, 11.1], "r²SCAN+rVV10": [-0.18, 0.24, 10.5, 10.8, 11.0], "optB88-vdW": [-0.1, 0.31, 9.8, 10.2, 10.5], "RPBE": [-0.03, 0.41, 8.7, 9.3, 9.7], "bonds_at_the_saddle": "Si–H 1.97 Å", "log10_prefactor": 12.9}, {"step": "SiH2* → SiH* + H*", "rev-vdW-DF2": [-0.46, 0.2, 11.2, 11.6, 11.8], "r²SCAN+rVV10": [-0.52, 0.22, 11.0, 11.4, 11.7], "optB88-vdW": [-0.5, 0.22, 11.1, 11.5, 11.7], "RPBE": [-0.5, 0.22, 11.0, 11.4, 11.7], "bonds_at_the_saddle": "Si–H 2.05 Å", "log10_prefactor": 13.3}, {"step": "CH2* → CH* + H*", "times": "2", "values": "as above"}, {"step": "SiH* → Si* + H*", "rev-vdW-DF2": [-0.17, 0.4, 9.0, 9.7, 10.2], "r²SCAN+rVV10": [-0.24, 0.42, 8.8, 9.5, 10.1], "optB88-vdW": [-0.21, 0.41, 8.9, 9.6, 10.1], "RPBE": [-0.25, 0.41, 8.9, 9.6, 10.2], "bonds_at_the_saddle": "Si–H 2.40 Å", "log10_prefactor": 13.2}, {"step": "CH* → C* + H*", "times": "2", "values": "as above"}, {"step": "C2* + H* → CHC*", "rev-vdW-DF2": [0.18, 1.01, 2.5, 4.3, 5.6], "r²SCAN+rVV10": [0.22, 1.09, 1.6, 3.6, 5.0], "optB88-vdW": [0.19, 1.08, 1.7, 3.7, 5.1], "RPBE": [0.1, 1.08, 1.7, 3.7, 5.1], "bonds_at_the_saddle": "C–H 1.62 Å", "log10_prefactor": 13.2}, {"step": "CHC* + H* → CH2C*", "times": "3", "rev-vdW-DF2": [-0.16, 0.74, 4.9, 6.3, 7.2], "r²SCAN+rVV10": [-0.18, 0.8, 4.2, 5.7, 6.7], "optB88-vdW": [-0.1, 0.8, 4.3, 5.7, 6.8], "RPBE": [-0.14, 0.82, 4.0, 5.5, 6.6], "bonds_at_the_saddle": "C–H 1.83 Å", "log10_prefactor": 12.7}, {"step": "CH2C* + H* → CH2CH*", "times": "3", "rev-vdW-DF2": [-0.12, 0.76, 5.2, 6.7, 7.7], "r²SCAN+rVV10": [-0.11, 0.84, 4.4, 5.9, 7.0], "optB88-vdW": [-0.12, 0.8, 4.7, 6.2, 7.3], "RPBE": [-0.31, 0.85, 4.3, 5.9, 7.0], "bonds_at_the_saddle": "C–H 1.79 Å", "log10_prefactor": 13.3}, {"step": "CH2CH* + H* → C2H4*", "times": "3", "rev-vdW-DF2": [-0.11, 0.79, 4.8, 6.2, 7.2], "r²SCAN+rVV10": [-0.12, 0.86, 3.9, 5.5, 6.6], "optB88-vdW": [-0.06, 0.84, 4.2, 5.7, 6.8], "RPBE": [-0.1, 0.87, 3.8, 5.4, 6.5], "bonds_at_the_saddle": "C–H 1.87 Å", "log10_prefactor": 13.1}, {"step": "C2H4* → C2H4(g)", "times": "3", "rev-vdW-DF2": [0.91, 0.91, 6.4, 8.1, 9.2], "r²SCAN+rVV10": [1.02, 1.02, 5.3, 7.2, 8.4], "optB88-vdW": [0.96, 0.96, 5.9, 7.6, 8.9], "RPBE": [0.35, 0.35, 12.4, 13.1, 13.1], "log10_prefactor": 16.1}, {"step": "C* + N* → CN*", "times": "2", "values": "as above"}, {"step": "CN* + H* → HCN*", "times": "2", "values": "as above"}, {"step": "HCN* → HCN(g)", "times": "4", "values": "as above"}, {"step": "2 H* → H2*", "times": "11/6", "values": "as above"}, {"step": "H2* → H2(g)", "times": "11/6", "values": "as above"}, {"step": "Sc* → Sc(s)", "reaction_energy_eV": {"rev-vdW-DF2": -1.38, "r²SCAN+rVV10": -1.45, "optB88-vdW": -1.35, "RPBE": -1.39}}, {"step": "Sc(s) + Si* → ScSi(s)", "reaction_energy_eV": {"rev-vdW-DF2": -1.31, "r²SCAN+rVV10": -1.31, "optB88-vdW": -1.24, "RPBE": -1.1}}]}]}, "competing_reactions": {"fastest_steps_of_each_reactant_and_ligand": {"Sc(Me-amd)3*": [{"step": "Sc(Me-amd)3* → Sc(CH3NC(CH3)NCH2)(Me-amd)2* + H*", "values": "as above"}, {"step": "Sc(Me-amd)3* → Sc(Me-amd)2* + Me-amd*", "note": "Its top is the highest of several saddles.", "rev-vdW-DF2": [-0.8, 0.88, 3.3, 4.8, 5.9], "r²SCAN+rVV10": [-0.72, 0.92, 2.9, 4.5, 5.6], "optB88-vdW": [-0.76, 0.85, 3.7, 5.1, 6.1], "RPBE": [-1.05, 0.87, 3.5, 4.9, 6.0], "bonds_at_the_saddle": "Sc–N 3.28 Å", "log10_prefactor": 12.6}, {"step": "Sc(Me-amd)3* + H* → Sc(Me-amd)2* + HMe-amd*", "note": "Its top is the highest of several saddles.", "rev-vdW-DF2": [0.46, 1.55, -3.4, -0.6, 1.4], "r²SCAN+rVV10": [0.64, 1.64, -4.4, -1.4, 0.8], "optB88-vdW": [0.56, 1.64, -4.4, -1.3, 0.8], "RPBE": [0.28, 1.62, -4.1, -1.1, 1.0], "bonds_at_the_saddle": "Sc–N 2.26 Å, N–H 1.37 Å", "log10_prefactor": 13.1}, {"step": "Sc(Me-amd)3* → Sc(Me-amd)3(g)", "rev-vdW-DF2": [4.05, 4.05, -19.2, -11.8, -6.7], "r²SCAN+rVV10": [4.23, 4.23, -21.1, -13.4, -8.0], "optB88-vdW": [4.31, 4.31, -21.9, -14.1, -8.6], "RPBE": [0.87, 0.87, 13.0, 13.1, 13.1], "log10_prefactor": 23.8}], "Si3H8*": [{"step": "Si3H8* → SiH3SiH2* + SiH3*, with no saddle by assumption", "values": "as above"}, {"step": "Si3H8* → SiH3SiH2SiH2* + H*", "rev-vdW-DF2": [-0.3, 0.09, 12.8, 12.9, 13.0], "r²SCAN+rVV10": [-0.28, 0.13, 12.3, 12.5, 12.7], "optB88-vdW": [-0.34, 0.09, 12.8, 12.9, 13.0], "RPBE": [-0.34, 0.09, 12.8, 12.9, 13.0], "bonds_at_the_saddle": "Si–H 2.19 Å", "log10_prefactor": 13.7}, {"step": "Si3H8* → SiH3SiH2* + SiH3*", "rev-vdW-DF2": [-0.55, 0.1, 12.3, 12.6, 12.7], "r²SCAN+rVV10": [-0.57, 0.16, 11.7, 12.1, 12.3], "optB88-vdW": [-0.7, 0.05, 12.8, 13.0, 13.1], "RPBE": [-0.82, 0.07, 12.6, 12.8, 12.9], "bonds_at_the_saddle": "Si–Si 3.32 Å", "log10_prefactor": 13.5}, {"step": "Si3H8* → Si3H8(g)", "rev-vdW-DF2": [2.28, 2.28, -4.9, -0.6, 2.4], "r²SCAN+rVV10": [2.36, 2.36, -5.8, -1.3, 1.8], "optB88-vdW": [2.22, 2.22, -4.3, -0.1, 2.8], "RPBE": [0.95, 0.95, 9.3, 11.1, 12.4], "log10_prefactor": 19.4}], "Me-amd*": [{"step": "Me-amd* → CH3NC(CH3)NCH2* + H*", "rev-vdW-DF2": [0.45, 1.42, -0.4, 1.9, 3.6], "r²SCAN+rVV10": [0.49, 1.54, -1.6, 0.9, 2.7], "optB88-vdW": [0.4, 1.45, -0.7, 1.7, 3.4], "RPBE": [0.57, 1.53, -1.6, 0.9, 2.7], "bonds_at_the_saddle": "C–H 1.84 Å", "log10_prefactor": 14.4}, {"step": "Me-amd* → CH3CNCH3* + CH3N*", "rev-vdW-DF2": [0.76, 1.65, -4.0, -1.2, 0.8], "r²SCAN+rVV10": [0.86, 1.8, -5.7, -2.6, -0.3], "optB88-vdW": [0.73, 1.56, -3.2, -0.5, 1.5], "RPBE": [0.98, 2.02, -8.0, -4.5, -2.0], "bonds_at_the_saddle": "N–C 2.12 Å", "log10_prefactor": 13.3}]}, "the_precursor_alone": {"about": "One dose and purge of the precursor on the clean face at 400 °C, in rev-vdW-DF2's simulation.", "gases_given_off_less_taken_up_per_nm2": {"H2(g)": 4.3, "Sc(Me-amd)3(g)": -0.99, "HCN(g)": 0.64, "C2H2(g)": 0.068, "CH3NC(CH3)NCH2(g)": 0.02, "CH3NCCH2(g)": 0.012, "CH3CHNCH3(g)": 0.0064}, "left_on_each_nm2": {"C2*": 1.2, "N*": 1.1, "Sc(CH3NC(CH3)NCH2)(Me-amd)*": 0.98, "C*": 0.26, "CN*": 0.17, "CH3NCCH*": 0.06}, "one_of_its_routes": "Sc(Me-amd)3(g) → Sc(CH3NC(CH3)NCH2)(Me-amd)* + HCN(g) + 9/2 H2(g) + 3/2 C2* + N*", "steps": [{"step": "Sc(Me-amd)3(g) → Sc(Me-amd)3*", "values": "as above"}, {"step": "Sc(Me-amd)3* → Sc(CH3NC(CH3)NCH2)(Me-amd)2* + H*", "values": "as above"}, {"step": "Sc(CH3NC(CH3)NCH2)(Me-amd)2* → Sc(Me-amd)2* + CH3NC(CH3)NCH2*", "values": "as above"}, {"step": "Sc(Me-amd)2* → Sc(CH3NC(CH3)NCH2)(Me-amd)* + H*", "values": "as above"}, {"step": "CH3NC(CH3)NCH2* → CH3NC(CH3)N* + CH2*", "values": "as above"}, {"step": "CH3NC(CH3)N* → CH3CNCH3* + N*", "values": "as above"}, {"step": "CH3CNCH3* → CH3NCCH2* + H*", "values": "as above"}, {"step": "CH3NCCH2* → CH3NCCH* + H*", "values": "as above"}, {"step": "CH3NCCH* → CH3N* + CHC*", "values": "as above"}, {"step": "CH3N* → CH2N* + H*", "values": "as above"}, {"step": "CH2N* → HCN* + H*", "values": "as above"}, {"step": "HCN* → HCN(g)", "values": "as above"}, {"step": "CH2* → CH* + H*", "values": "as above"}, {"step": "CH* → C* + H*", "times": "1/2", "values": "as above"}, {"step": "CH* + C* → CHC*", "times": "1/2", "rev-vdW-DF2": [-0.6, 1.1, 1.7, 3.7, 5.1], "r²SCAN+rVV10": [-0.58, 1.15, 1.1, 3.3, 4.8], "optB88-vdW": [-0.62, 1.08, 1.9, 3.9, 5.3], "RPBE": [-0.8, 0.97, 3.1, 4.9, 6.1], "bonds_at_the_saddle": "C–C 2.33 Å", "log10_prefactor": 13.4}, {"step": "CHC* → C2* + H*", "times": "3/2", "values": "as above"}, {"step": "2 H* → H2*", "times": "9/2", "values": "as above"}, {"step": "H2* → H2(g)", "times": "9/2", "values": "as above"}]}, "by_thermodynamics": {"about": "Each reactant's most favourable overall reaction by itself or with the film, whatever its rate, among the calculated solids and this network's gases, by rev-vdW-DF2's free energy at 300 °C.", "Sc(Me-amd)3": {"reaction": "12 ScSi(s) + Sc(Me-amd)3(g) → 7 ScH2(s) + 6 ScN(s) + 12 SiC(s) + 13/2 H2(g)", "electronic energy, and free energy at 200, 300 and 400 °C with each gas at 1 bar, in eV": {"rev-vdW-DF2": [-19.26, -23.01, -23.17, -23.35], "r²SCAN+rVV10": [-21.31, -25.06, -25.21, -25.4], "optB88-vdW": [-21.29, -25.04, -25.2, -25.38], "RPBE": [-10.32, -14.07, -14.22, -14.41]}, "agreement": "The functionals agree on the sign at 300 °C, where they differ by up to 10.99 eV, or 50% of its mean size."}, "Si3H8": {"reaction": "Si3H8(g) → 3 Si(s) + 4 H2(g)", "electronic energy, and free energy at 200, 300 and 400 °C with each gas at 1 bar, in eV": {"rev-vdW-DF2": [-0.87, -2.29, -2.55, -2.82], "r²SCAN+rVV10": [-0.72, -2.15, -2.41, -2.68], "optB88-vdW": [-0.78, -2.2, -2.47, -2.74], "RPBE": [-0.21, -1.63, -1.89, -2.16]}, "agreement": "The functionals agree on the sign at 300 °C, where they differ by up to 0.66 eV, or 28% of its mean size."}}, "decomposition_in_the_gas": {"method": "Single points in Gaussian bases in our DFT code, on PBE0-D3(BJ) structures, for the single steps that a search with the learned potential OrbMol-v2 found likeliest. Saddles have transition-state theory's rates, and bonds that break without one a ceiling, from rejoining at every collision. The rates are for 10 Pa of the vapour in 100 Pa of N2, and are forward ones alone, so less is lost where the products rejoin. Surfaces, chains and routes of several steps aren't counted, and can be far faster. Against 5 measured rates of silanes' and aluminium alkyls' eliminations at high pressure, the rates were off by a mean factor of 18.1 in ωB97M-V, 19.8 in PBE0-D3(BJ) and 86.0 in r²SCAN-D4. As free-energy barriers, in ωB97M-V, 8 differences between them of over 0.2 eV (0.68 on average) were 29% off, and 100% had the right sign. So ωB97M-V missed our pass mark (tenfold, with differences under 50% off and 85% right in sign). No transition metal's rate was checked, nor the slowing at low pressure. These rates aren't in the simulation.", "Sc(Me-amd)3": {"fastest_at_400_°C": "Sc(Me-amd)3 → Sc(CH3NC(CH2)NCH3)(Me-amd) + HMe-amd", "log10 of a ceiling on the calculated channels' forward rate per second at 200, 300 and 400 °C": {"ωB97M-V": [-11.9, -6.5, -2.8], "PBE0-D3(BJ)": [-10.9, -5.7, -2.0], "r²SCAN-D4": [-10.8, -5.7, -2.0], "ωB97M(2)": [-12.3, -6.8, -3.0]}}, "Si3H8": {"fastest_at_400_°C": "Si3H8 → SiH3SiH + SiH4", "log10 of a ceiling on the calculated channels' forward rate per second at 200, 300 and 400 °C": {"ωB97M-V": [-6.4, -2.3, 0.6], "PBE0-D3(BJ)": [-8.8, -4.2, -1.2], "r²SCAN-D4": [-8.9, -4.2, -1.1], "ωB97M(2)": [-6.9, -2.7, 0.2], "CCSD(T)": [-7.0, -2.7, 0.2]}}}}, "simulated_growth": {"about": "Simulated every 25 °C. Growth is the metal's atoms a nm² in the last cycle, and counts from 0.15. It's unlimited, as in chemical vapour deposition, if it's over 30 or if a dose of the precursor by itself still deposits over a quarter as much after 200 to 1,900 s of it, on the shared steps, which lack any traps or routes that this cycle's add. That deposit may then still be changing, by tenfold or more. What one reactant deposits otherwise is named at about that share, and etching is a net loss of the metal. Such rates assume an endless supply of gas. Self-limited growth needn't be saturated, since the cycle may clear the residues that stop a reactant by itself. A window is where growth is self-limited, the metal's share of the deposit is within 9 at.% of the film's, the precursor doesn't go on depositing with its residues, and no foreign solid is named. One is named only if it's favoured at the end of every dose (in unlimited growth, of the precursor's), among the elements and the incomplete set of compounds, nearly all binary, that were calculated. The face also has to hold over one atom a nm² of each of its foreign elements, even if only in whole ligands, so a solid may be favoured within a window too. Of several, the one that gains most for each of its atoms is named, though another may be more stable. All four functionals put every checked deposition from a halide, a carbonyl or RuO4 too far uphill, by about half of its enthalpy's mean size, so a lack of growth, or etching, may be false even where they agree.", "doubt": "The precursor's carbon has no sink in the model's main runs, so any that stays shuts the face, and limits the growth by assumption. A lack of deposition by the precursor alone, or a window's upper end, is therefore no sign that it's stable. In the other limit, if its carbon can also become graphite with no barrier, which may be too easy, the precursor alone first goes on depositing at 475 °C in rev-vdW-DF2. Only bare C atoms and chains become graphite, so any other fragments can jam the face, and delay that by over 100 K.", "rev-vdW-DF2": {"outcomes": {"50 to 75 °C": "no growth of ScSi, with solid SiC favoured", "100 to 350 °C": "no growth of ScSi, with solid C favoured", "375 to 650 °C": "no growth of ScSi, with solid SiC favoured"}, "°C": [100, 150, 200, 250, 300, 350, 400], "Sc in a cycle": [0, 0, 0, 0, 0, 0, 0.0064], "Si in a cycle": [0, 0, 0, 0, 0, 0, 0.0064], "Sc from the precursor alone, with no sink for its carbon": [0, 0, 0, 0, 0, 0, 0.0056], "Sc from the precursor alone, if its residues can form solids, and its carbon graphite, with no barrier": [0, 0, 0, 0, 0, 0, 0.0086], "still_changing_in_the_last_cycle": "425 °C", "C left in broken ligands by its first dose": [4.5, 4.1, 4.6, 7.5, 7.5, 7.5, 7.0], "at_400_°C_where_the_cycles_give_no_growth": {"left_on_each_nm2": {"Si*": 16, "C2*": 4.3, "N*": 2.9, "Sc(CH3NC(CH3)NCH2)(Me-amd)*": 0.33}, "most_limiting_step": "None was confirmed. Making Sc(CH3NC(CH3)NCH2)(Me-amd)* → Sc(Me-amd)* + CH3NC(CH3)NCH2* ten times faster both ways raises the growth a few cycles later from 0.006 to 0.024, the most of 5 tried that pile up no residue, but that gain fades. Over the last 20 of 200 more cycles the mean growth is 0.0017 with that haste, and 0.0022 without. No other step was followed so long."}}, "r²SCAN+rVV10": {"outcomes": {"50 to 200 °C": "no growth of ScSi, with solid SiC favoured", "225 to 275 °C": "no growth of ScSi, with solid C favoured", "300 to 650 °C": "no growth of ScSi, with solid SiC favoured"}, "°C": [100, 150, 200, 250, 300, 350, 400], "Sc in a cycle": [0, 0, 0, 0, 0, 0, 0.0051], "Si in a cycle": [0, 0, 0, 0, 0, 0, 0.0051], "Sc from the precursor alone, with no sink for its carbon": [0, 0, 0, 0, 0, 0, 0], "Sc from the precursor alone, if its residues can form solids, and its carbon graphite, with no barrier": [0, 0, 0, 0, 0, 0, 0], "C left in broken ligands by its first dose": [4.4, 4.0, 4.1, 4.7, 7.5, 7.5, 7.4], "at_400_°C_where_the_cycles_give_no_growth": {"left_on_each_nm2": {"Si*": 15, "C2*": 4.1, "N*": 3.6, "Sc(CH3NC(CH3)NCH2)(Me-amd)*": 0.28}, "most_limiting_step": "None was confirmed. Making Sc(CH3NC(CH3)NCH2)(Me-amd)* → Sc(Me-amd)* + CH3NC(CH3)NCH2* ten times faster both ways raises the growth a few cycles later from 0.0046 to 0.011, the most of 36 tried that pile up no residue, but that gain fades. Over the last 20 of 200 more cycles the mean growth is 9.7e-05 with that haste, and 0.0005 without. No other step was followed so long."}}, "optB88-vdW": {"outcomes": {"50 to 100 °C": "no growth of ScSi, with solid SiC favoured", "125 to 325 °C": "no growth of ScSi, with solid C favoured", "350 to 650 °C": "no growth of ScSi, with solid SiC favoured"}, "°C": [100, 150, 200, 250, 300, 350, 400], "Sc in a cycle": [0, 0, 0, 0, 0, 0, 0], "Si in a cycle": [0, 0, 0, 0, 0, 0, 0], "Sc from the precursor alone, with no sink for its carbon": [0, 0, 0, 0, 0, 0, 0.0074], "Sc from the precursor alone, if its residues can form solids, and its carbon graphite, with no barrier": [0, 0, 0, 0, 0, 0, 0.013], "C left in broken ligands by its first dose": [4.6, 4.1, 5.2, 7.5, 7.5, 7.4, 6.8], "at_400_°C_where_the_cycles_give_no_growth": {"left_on_each_nm2": {"Si*": 16, "C2*": 4.2, "N*": 3.7, "Sc(CH3NC(CH3)NCH2)(Me-amd)*": 0.16}, "most_limiting_step": "None was confirmed. Making Sc(CH3NC(CH3)NCH2)(Me-amd)* → Sc(Me-amd)* + CH3NC(CH3)NCH2* ten times faster both ways raises the growth a few cycles later from 0.004 to 0.0091, the most of 33 tried that pile up no residue, but that gain fades. Over the last 20 of 200 more cycles the mean growth is 0.00077 with that haste, and 0.00096 without. No other step was followed so long."}}, "RPBE": {"outcomes": {"50 to 650 °C": "no growth of ScSi"}, "°C": [100, 150, 200, 250, 300, 350, 400], "Sc in a cycle": [0, 0, 0, 0, 0, 0, 0], "Si in a cycle": [0, 0, 0, 0, 0, 0, 0], "Sc from the precursor alone, with no sink for its carbon": [0, 0, 0, 0, 0, 0, 0], "Sc from the precursor alone, if its residues can form solids, and its carbon graphite, with no barrier": [0, 0, 0, 0, 0, 0, 0], "C left in broken ligands by its first dose": [0, 0, 0, 0, 0, 0, 0], "at_400_°C_where_the_cycles_give_no_growth": {"left_on_each_nm2": {"Si*": 14}, "most_limiting_step": "None was confirmed. Making Sc(CH3NC(CH3)NCH2)(Me-amd)* → Sc(Me-amd)* + CH3NC(CH3)NCH2* ten times faster both ways raises the growth a few cycles later from 2.3e-06 to 9.4e-06, the most of 36 tried that pile up no residue, but that gain fades. Over the last 20 of 200 more cycles the mean growth is 2.3e-06 with that haste, and 2.3e-06 without. No other step was followed so long."}}, "rev-vdW-DF2, if every adsorbate crowds every other": {"50 to 250 °C": "no growth of ScSi", "275 to 300 °C": "no growth of ScSi, with solid SiC favoured", "325 to 375 °C": "no growth of ScSi, with solid Si3N4 favoured", "400 to 650 °C": "no growth of ScSi"}}, "one_simulated_cycle": {"about": "Cycle 100 of rev-vdW-DF2's simulation at 400 °C, on each nm². Only the largest amounts are given.", "doses": [{"dose": "Sc(Me-amd)3", "gases_given_off_less_taken_up": {"H2(g)": 0.022, "HCN(g)": 0.014}, "left_after_its_purge": {"Si*": 16, "C2*": 4.3, "N*": 2.9, "Sc(CH3NC(CH3)NCH2)(Me-amd)*": 0.34, "C*": 0.061}, "change_in_solids": {}}, {"dose": "Si3H8", "gases_given_off_less_taken_up": {"H2(g)": 0.044, "HCN(g)": 0.0083}, "left_after_its_purge": {"Si*": 16, "C2*": 4.3, "N*": 2.9, "Sc(CH3NC(CH3)NCH2)(Me-amd)*": 0.33, "C*": 0.058}, "change_in_solids": {}}], "atoms_still_piling_up_in_each_cycle": {"C": 0.0085}}, "simulated_window_up_to_400_°C": {"rev-vdW-DF2": "none", "r²SCAN+rVV10": "none", "optB88-vdW": "none", "RPBE": "none", "agreement": "No functional has one.", "rev-vdW-DF2, if every adsorbate crowds every other": "none"}}